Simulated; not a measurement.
{"property": "capture of carriers at a defect's level", "host": "crystalline InGaZnO₄, with Ga and Zn ordered in rows", "formula": "InGaZnO4", "space_group": "P2/m", "defect": "Cr on a site of Ga", "symbol": "Cr_Ga", "level": "(+1/0)", "series": ["Capture at the levels of Cr_Ga in crystalline InGaZnO₄, with Ga and Zn ordered in rows", "Capture at the (+1/0) level of Cr_Ga in crystalline InGaZnO₄, with Ga and Zn ordered in rows, alone and with a neighbouring defect", "Capture at the (+1/0) level of defects on a site of Ga in crystalline InGaZnO₄, with Ga and Zn ordered in rows", "Capture at the (+1/0) level of Cr on a cation's site, in several hosts"], "method": "Every value is calculated by DFT, and not measured, in our plane-wave PAW DFT code. Each is under its method's name: the screened hybrid HSE06; DD-r²SCAN, which is r²SCAN with a share of 1/ε∞ = 0.247 of unscreened exact exchange; the middle-range hybrid HISS; or plain r²SCAN, whose gap is too narrow. The cell has 168 sites, on r²SCAN's lattice, with one mean-value k-point and smooth cutoffs centred on 510 eV (HSE06 and HISS) and 540 eV (DD-r²SCAN and r²SCAN). Each charge's start came from a search of many sites, shapes and spins in r²SCAN and HSE06. HSE06 relaxed those starts. To find two states that a downhill path joins, one charge's structure is then given the other charge and relaxed. Each method relaxed both states at those spins, and followed each along the line through the minima, with closed shells kept unpolarised. Lower electronic states were searched for at both minima's structures, and not at the other points. The points take a looser SCF tolerance than the default, which moved a test's energy by under 0.2 meV. Where the carrier leaves its orbital on the defect, the difference of the two curves is extended as a straight line. Levels have Kumagai and Oba's correction (Phys. Rev. B 89, 195205), and count from that method's own band edges. The ions beyond the cell are added, as a second vibration that a point charge displaces, to the relaxation energies, Huang–Rhys factors, light, barriers and cross-sections. Cross-sections follow Alkauskas, Yan and Van de Walle (Phys. Rev. B 90, 075202), on each method's anharmonic curves. All take HSE06's electron–phonon coupling with the bands within 26 meV of the edge, uncorrected for the cell's charge, and a point charge's Sommerfeld factor at HSE06's harmonic mean mass. That analysis is by our own code. There is no spin–orbit coupling, dispersion term, vibrational entropy or narrowing of the gap by vibrations.", "lab_check": {"result": "This kind missed most of the marks that were set before it was compared with measurements. Only its levels passed. The figures are HSE06's, mostly for Si, Ge and GaN, and no gate oxide or silicon nitride was checked.", "levels": "Passed in HSE06 and DD-r²SCAN, and missed in the other two. 55 of 57 were found, and missed by 0.13 eV on average (10% of the gap), and by up to 0.67. DD-r²SCAN's missed by 0.13, HISS's by 0.18 and r²SCAN's by 0.28. Differences within a host missed by 0.14 eV, which is 90% of their mean size, though those over 0.2 eV had the right sign in 93% of pairs. The only three in oxides (Ga₂O₃ and ZnO) were all about 0.4 eV too shallow (34 to 71% of their depth). HSE06's gaps of GaN and AlN are 8% too narrow, and the other hybrids' 5 to 16% too wide. Oxides' gaps may be further off.", "relaxation_energies": "Missed. 20 were too large by 0.17 eV on average (53% of the measured mean), as an offset and not a factor, and the other hybrids' were larger still. In GaN about 0.07 eV of that comes from how the measured ones are defined. Changes within a host were good to 28%, and those over 0.1 eV had the right sign in 96% of pairs. Ten phonon energies were 37% too low, largely as they leave out the ions beyond the cell.", "light": "Missed. All 16 energies were too low, by 0.45 eV on average (17%; DD-r²SCAN's missed by 12% and HISS's by 11%) and by up to 1.3 in ZnO, though changes over 0.2 eV within a host all had the right sign. Ten widths in GaN were within 11% on average, but their order was unreliable.", "cross_sections": "Missed badly. 30 of 44 got a value. The 16 that release under three times their relaxation energy were off by a median factor of 10, and by up to 10⁵. The other 14 were off by a median factor of about 6,000, and by up to 10¹⁰ or more, nearly all too low, as were all 7 at attractive centres.", "barriers": "Missed. The cross-sections' own had a value for only 11, which missed by 0.02 eV on average, or as much as their size. Of the 16 classical barriers on the curves, 8 were under 0.1 eV, and the rest were 0.12 to 2.3 eV. So a high barrier or a small cross-section here doesn't show that the real capture is slow."}, "known_error": "A random sample, of 69 levels of 25 defects, was repeated in HSE06 in a cell about twice as large, at one k-point. In gaps over 2 eV the levels moved by 0.3% of the gap on average, the relaxation energies by 1.5% of their mean and the barriers by 5% of theirs. In narrower gaps those were 1.3%, 7% and 27%, the last mostly in a few cases. Cross-sections typically moved under twofold, but at worst by over 10⁵ (in Ge). By the later, fuller set of those repeats, about one in nine distances between the minima, and one in seven Huang–Rhys factors, moved by 10% or more. Searching 26 crossings in all coordinates changed their barriers by about 20% of their mean, and lowered 5 by over 0.1 eV. In a small cell, VASP's HSE06 repeated 172 sums of the two relaxation energies to 0.3% of their mean in the wider gaps, and to 0.5% in the narrower. In one more it ended in another electronic state, and was 55% higher. A barrier that rests on an extended curve is rough. Searching 47 defects again, with three times the random moves, found a state that was over 0.1 eV lower at 5 of their 154 stable charges (3%), all in oxides.", "definitions": "Q is the mass-weighted distance along the straight line from the higher charge's minimum (x = 0) to the lower's (x = 1). A charge's relaxation energy is its energy at the other's structure above its own minimum. Its phonon energy is from the cell's curvature along Q about that minimum, and its Huang–Rhys factor counts the phonons in its relaxation. A barrier on the curves is the least classical energy at which the two states meet, with the carrier at its band's edge. Tunnelling or a crossing off the line can make a real activation energy far lower, and a repulsive centre's field adds to it. Marcus's is (released − λ)²/4λ, for the mean relaxation energy λ, where the two are within twofold. A capture is inverted if it releases more than the final charge's relaxation energy. Light's energies are vertical ones, between the level and that band's edge. They're given where they lie in the gap and both charges keep the carrier on the defect, and don't show that it glows. A width is at half height, for a Gaussian. It takes one vibration along the line for all those in the cell, and so is narrower than they would give wherever soft and stiff ones both take part. A cross-section is for direct capture by many phonons alone, into one final structure, and is the coefficient over √(3kT/m), with the density-of-states mass. It leaves out capture through excited or hydrogen-like states, other vibrations, Auger capture and light, so a real one can be far larger. The carrier is taken to be in its band, though many oxides trap holes by themselves. A host's atom between the sites, with an empty site beside it, has sometimes just swung aside by about 1 Å, with its bonds whole. A small v is a vacancy.", "band_gap_eV": {"HSE06": 3.02, "DD-r²SCAN": 4.08, "HISS": 4.04, "r²SCAN": 1.79}, "level_above_valence_band_eV": {"HSE06": 2.0, "DD-r²SCAN": 2.24, "HISS": 2.12, "r²SCAN": 1.45}, "distance_between_the_minima_u½Å": {"HSE06": 2.93, "DD-r²SCAN": 2.98, "HISS": 2.96, "r²SCAN": 2.85}, "longest_move_of_an_atom_Å": {"HSE06": 0.19, "DD-r²SCAN": 0.2, "HISS": 0.21, "r²SCAN": 0.17}, "part_of_each_relaxation_energy_from_ions_beyond_the_cell_eV": 0.26, "states": [{"charge": 1, "net_spin_μB": 2, "structure_in_HSE06": "One Cr lies on a 5-fold site of Ga, with 5 O at 1.74 to 2.09 Å.", "relaxation_energy_eV": {"HSE06": 1.32, "DD-r²SCAN": 1.39, "HISS": 1.47, "r²SCAN": 1.12}, "phonon_energy_meV": {"HSE06": 34, "DD-r²SCAN": 35, "HISS": 37, "r²SCAN": 32}, "Huang_Rhys_factor": {"HSE06": 34.0, "DD-r²SCAN": 36.0, "HISS": 37.0, "r²SCAN": 31.0}}, {"charge": 0, "net_spin_μB": 3, "structure_in_HSE06": "One Cr lies on a 5-fold site of Ga, with 5 O at 1.90 to 2.04 Å.", "relaxation_is_a_rough_one_from_an_extended_curve_in": "r²SCAN", "relaxation_energy_eV": {"HSE06": 1.37, "DD-r²SCAN": 1.48, "HISS": 1.56, "r²SCAN": 1.02}, "phonon_energy_meV": {"HSE06": 33, "DD-r²SCAN": 33, "HISS": 34, "r²SCAN": 30}, "Huang_Rhys_factor": {"HSE06": 38.0, "DD-r²SCAN": 41.0, "HISS": 42.0, "r²SCAN": 29.0}}], "electron_capture": {"reaction": "Cr_Ga(+1) + e⁻ → Cr_Ga(0)", "centre": "attractive", "energy_released_eV": {"HSE06": 1.02, "DD-r²SCAN": 1.85, "HISS": 1.92, "r²SCAN": 0.34}, "barrier_on_the_curves_eV": {"HSE06": 0.02, "DD-r²SCAN": 0.02, "HISS": 0.02}, "Marcus's_barrier_eV": {"HSE06": 0.02, "DD-r²SCAN": 0.03, "HISS": 0.03, "r²SCAN": 0.13}, "emitted_light_eV": {"DD-r²SCAN": 0.36, "HISS": 0.36}, "absorbed_light_that_frees_the_carrier_eV": {"HSE06": 2.34, "DD-r²SCAN": 3.24, "HISS": 3.39, "r²SCAN": 1.46}, "doubts_on_the_cross_section": "The coupling along the line is very weak, as it is where symmetry forbids it, so other vibrations, or a band just past the edge, may carry the capture. With the coupling at Cr_Ga(+1) instead, HSE06 gives 5.7e-19 cm². An attractive centre often captures much faster through its hydrogen-like states.", "direct_multiphonon_cross_section_at_300_K_cm²": {"HSE06": 2.2e-17, "DD-r²SCAN": 3.3e-17, "HISS": 3.2e-17, "r²SCAN": 3e-19}, "its_range_among_the_hybrids_in_decades": 0.2, "in_HSE06": {"coupling_eV_per_u½Å": 0.0009, "coupling_taken_at": "Cr_Ga(0)", "Sommerfeld_factor_at_300_K": 6.9, "coefficient_at_300_K_cm³_per_s": 5e-10, "cross_section_cm²": {"150 K": 3.9e-17, "450 K": 1.5e-17}, "its_activation_energy_near_300_K_eV": -0.02}}, "hole_capture": {"reaction": "Cr_Ga(0) + h⁺ → Cr_Ga(+1)", "centre": "neutral", "energy_released_eV": {"HSE06": 2.0, "DD-r²SCAN": 2.24, "HISS": 2.12, "r²SCAN": 1.45}, "barrier_rests_on_an_extended_curve_in": "r²SCAN", "barrier_on_the_curves_eV": {"HISS": 0.09, "r²SCAN": 0.03}, "Marcus's_barrier_eV": {"HSE06": 0.08, "DD-r²SCAN": 0.11, "HISS": 0.06, "r²SCAN": 0.03}, "emitted_light_eV": {"HSE06": 0.68, "DD-r²SCAN": 0.85, "HISS": 0.66, "r²SCAN": 0.34}, "its_width_at_0_K_eV": {"HSE06": 0.52, "DD-r²SCAN": 0.53}, "absorbed_light_that_frees_the_carrier_eV": {"DD-r²SCAN": 3.72, "HISS": 3.68}, "direct_multiphonon_cross_section_at_300_K_cm²": {"HSE06": 1.8e-16, "DD-r²SCAN": 4.8e-17, "HISS": 2.8e-16, "r²SCAN": 1.4e-15}, "its_range_among_the_hybrids_in_decades": 0.8, "in_HSE06": {"coupling_eV_per_u½Å": 0.0096, "coupling_taken_at": "Cr_Ga(+1)", "Sommerfeld_factor_at_300_K": 1.0, "coefficient_at_300_K_cm³_per_s": 1.5e-09, "cross_section_cm²": {"150 K": 1.1e-16, "450 K": 2.8e-16}, "its_activation_energy_near_300_K_eV": 0.03}}, "agreement_between_methods": {"the_level_lies": {"in the gap's upper half": "HSE06, DD-r²SCAN, HISS and r²SCAN"}, "the_lower_barrier_on_the_curves_is": {"the electron's": "HSE06, DD-r²SCAN and HISS", "the hole's": "r²SCAN"}, "the_electron's_capture_is": {"not inverted": "HSE06 and r²SCAN", "inverted": "DD-r²SCAN and HISS"}, "the_hole's_capture_is": {"inverted": "HSE06, DD-r²SCAN, HISS and r²SCAN"}, "range_of_λ_among_the_hybrids_as_percent_of_its_mean": 12}, "atoms_in_HSE06": {"orbital_that_takes_the_carrier": "By Löwdin's projections at x = 0.5 and one k-point, which can make like atoms differ, it has 66% on Cr1 (mostly d), 9% on O3 (mostly p), 9% on O2 (mostly p) and 8% on O1 (mostly p), and 1% on the half of the atoms that is furthest from the defect.", "bonds_and_near_distances_that_change_most_Å_from_+1_to_0": ["Ga1–O1 2.440 → 2.139", "O1–Cr1 1.741 → 1.896", "O2–Cr1 1.807 → 1.940", "O3–Cr1 1.808 → 1.941", "Zn2–O3 2.449 → 2.339", "Zn1–O2 2.442 → 2.338"], "columns": "atom | place at x = 0, in Å from the defect's middle | move to x = 1, in Å | moments at x = 0 and 1, in μB | Bader charges likewise", "nearest_atoms": ["Cr1 | 0.00 0.00 0.00 | -0.06 -0.03 -0.07 | 1.87 2.74 | 2.10 1.89", "O1 | 1.50 0.87 -0.14 | 0.07 0.04 -0.17 | 0.01 0.04 | -1.18 -1.29", "O2 | -1.53 0.94 -0.17 | -0.12 0.12 -0.05 | 0.02 0.04 | -1.24 -1.33", "O3 | 0.04 -1.80 -0.16 | 0.05 -0.16 -0.06 | 0.02 0.04 | -1.24 -1.33", "O4 | -0.03 -0.02 1.90 | -0.01 -0.01 -0.01 | 0.03 0.03 | -1.27 -1.31", "O5 | 0.04 0.02 -2.09 | -0.05 -0.03 -0.03 | 0.00 0.01 | -1.30 -1.32", "Ga1 | 1.61 0.93 -2.58 | -0.01 0.00 0.13 | 0.01 0.01 | 1.98 1.99", "Zn1 | -1.68 0.92 -2.60 | -0.03 0.04 0.05 | 0.00 0.01 | 1.35 1.35", "Zn2 | -0.04 -1.92 -2.60 | 0.02 -0.04 0.05 | 0.00 0.01 | 1.35 1.35"]}, "curves_in_HSE06": {"columns": "x | Q in u½Å | the cell's energy in eV above its own minimum, of Cr_Ga(+1) | of Cr_Ga(0). Brackets mark a point that the curve leaves out, as one charge's electrons are changing their state there or before it, and a dash one that wasn't obtained.", "points": ["-1.32 | -3.87 | 2.622 | –", "-1.00 | -2.93 | 1.421 | –", "-0.68 | -1.98 | 0.620 | –", "-0.35 | -1.02 | 0.156 | (1.706)", "0.00 | 0.00 | 0.000 | 1.113", "0.25 | 0.73 | 0.073 | 0.624", "0.50 | 1.46 | 0.281 | 0.275", "0.75 | 2.20 | 0.612 | 0.068", "1.00 | 2.93 | 1.055 | 0.000", "1.36 | 3.98 | 1.870 | 0.139", "1.74 | 5.10 | (2.712) | 0.608", "2.11 | 6.19 | – | 1.424", "2.48 | 7.26 | – | 2.644"]}, "host_crystal": {"primitive_cell_Å": ["6.6346 0.0248 0.0275", "-1.6479 2.8543 0.0000", "1.6985 0.9806 8.6074"], "supercell_matrix": [[-2, -3, 1], [0, 3, -1], [-1, -3, -1]], "nearest_image_Å": 13.2, "means_over_directions_in_r²SCAN": {"optical_permittivity": 4.05, "static_permittivity": 11.9, "mean_longitudinal_optical_phonon_meV": 70}, "masses_of_one_band_and_valley_in_HSE06": {"electron": {"density_of_states": 0.25, "harmonic_mean": 0.25}, "hole": {"density_of_states": 2.1, "harmonic_mean": 1.7}}}, "run_times": ["HSE06 relaxation and search for lower electronic states in our DFT code, 3 runs (168 atoms): 28 to 44 s each on one H200.", "HSE06 in our DFT code: both charges' relaxations, the points of both curves, and the searches for lower electronic states (168 atoms): 274 s on one H200.", "HSE06 relaxation of the perfect supercell, and band edges in the primitive cell, in our DFT code (168 atoms): 20 s on one H200.", "HSE06 electron–phonon couplings with the band edges in our DFT code (168 atoms): 196 s on one H200.", "DD-r²SCAN in our DFT code: both charges' relaxations, the points of both curves, and the searches for lower electronic states (168 atoms): 367 s on one H200.", "DD-r²SCAN relaxation of the perfect supercell, and band edges in the primitive cell, in our DFT code (168 atoms): 27 s on one H200.", "HISS in our DFT code: both charges' relaxations, the points of both curves, and the searches for lower electronic states (168 atoms): 348 s on one H200.", "HISS relaxation of the perfect supercell, and band edges in the primitive cell, in our DFT code (168 atoms): 41 s on one H200.", "r²SCAN in our DFT code: both charges' relaxations, the points of both curves, and the searches for lower electronic states (168 atoms): 1,163 s on 32 vCPUs (Intel Xeon).", "r²SCAN relaxation of the perfect supercell, and band edges in the primitive cell, in our DFT code (168 atoms): 18 s on 32 vCPUs (AMD EPYC)."]}